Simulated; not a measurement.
{"formula": "CuZn", "space_group": "Pm-3m", "property": "the elastic constants, and the bulk, shear and Young's moduli", "method": {"name": "small strains, starting from the crystal as relaxed in OFR2", "program": "VASP 6.6.1", "run_in": "OFR2", "as_run": ["VASP strained the relaxed crystal, in OFR2."], "in_general": "The cell is strained slightly along each independent direction, its atoms are relaxed, and the elastic constants are read from the stresses, in the ground state's own method and magnetic order. The moduli are Hill's means for a dense polycrystal at 0 K. They say how a perfect crystal gives at first, and nothing of when it yields or breaks. Our DFT code, VASP or ABINIT gives the forces and stresses, and our own scripts fit the constants to them. Outside our DFT code they also relax the atoms, and they correct VASP's stress for its cutoff."}, "notes": ["VASP strained the relaxed crystal, in OFR2."], "caution": "Some of these results are doubtful; see the notes after them.", "values": {"bulk_modulus_in_GPa": 141, "shear_modulus_in_GPa": 37, "Young's_modulus_in_GPa": 101}, "structure": {"cell": {"a": 2.903}, "sites": [["Cu", "1a", 0, 0, 0], ["Zn", "1b", 0.5, 0.5, 0.5]], "relaxed_in": "OFR2", "starting_structure": "a measured one from the Crystallography Open Database"}, "notes_on_the_results": {"notes": ["Elastic constants in GPa (atoms relaxed under strains of about 2%): C₁₁ = 148, C₁₂ = 137, C₄₄ = 96.5.", "A polycrystal, by Hill's mean: bulk modulus 141 GPa, shear modulus 36.7 GPa, Young's modulus 101 GPa, Poisson's ratio 0.38. The crystal is so anisotropic that the mean is only a rough guide, since Reuss's and Voigt's bounds put the shear modulus between 13.3 and 60.2 GPa."]}, "run_times": {"this_calculation": ["The learned potential PET-OMat, finite-difference Hessian to precondition DFT's relaxation, 2 runs (2 atoms): 1 s each on 4 vCPUs (AMD EPYC).", "VASP, OFR2 relaxation in a fixed cell for the elastic constants, 2 runs (2 atoms, 28×28×28 k-mesh, 1 step): 2.5 to 7.6 min each on 32 vCPUs.", "Together these used 5.4 vCPU-hours."]}}